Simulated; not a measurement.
{"formula": "Sr2PtGe2", "space_group": "C2/m", "property": "orbital make-up of the electronic states", "method": {"name": "r²SCAN, with Löwdin's projections of the states", "program": "our DFT code", "known_error": "In our tests on 61 crystals, our DFT code and VASP agreed within 0.05 eV on a centre and 1 point on a share nine times in ten, but another choice of orbitals often changes a share by 10 to 60% of itself, and typically moves a centre by 0.1 eV, or by 0.3 for an early metal's d and 0.7 for a metal's p."}, "notes": ["Our DFT code projects the states on free atoms' orbitals, made orthogonal by Löwdin's method, and our own script averages over energy, so counts and shares are approximate.", "A shell's centre is the mean energy of the middle 80% of its filled states, over all its element's atoms, and its marks are the means around their 10% and 90% points. Its count includes its share of the bonds, so a formally empty shell has one too.", "Energies are from the Fermi level, and states are counted down to −12 eV, or −17 for Ge 4s and Ge 4p. A shell may have gaps between its marks, so its centre is a mean and needn't be a level. Weight in a distant band can pull a mark far out, and the centre too.", "Densities of states are of both spins, and are converged to about 5%, except beside narrow peaks and in dips. Those at the Fermi level are averaged over about 0.1 eV, so beside a steep edge they take in its tail.", "The rest of the states lies in shells that aren't named, such as most elements' outer s, or in no orbital, as between the atoms. Most metals' empty p shells aren't projected on, so their neighbours' counts and shares take in part of that weight.", "The empty d shell of Sr is projected on for the shares, and not for the counts.", "The d shell of Sr is wide enough to take in part of the neighbours' states, so its weight at the Fermi level can be too high.", "These states are calculated without spin–orbit coupling, which would split Pt 5d."], "values": {"filled_shells": {"Pt 5d": {"electrons_per_atom": 9.2, "centre_eV": -3.21, "lower_mark_eV": -4.3, "upper_mark_eV": -1.8}, "Ge 4s": {"electrons_per_atom": 1.6, "centre_eV": -8.29, "lower_mark_eV": -10.1, "upper_mark_eV": -3.6}, "Ge 4p": {"electrons_per_atom": 3.4, "centre_eV": -2.22, "lower_mark_eV": -5.1, "upper_mark_eV": -0.4}}, "states_at_the_fermi_level_per_eV_per_atom": 0.37, "mean_states_per_eV_per_atom_in_ranges_from_the_fermi_level": {"−1.5 to 0 eV": 0.62, "−0.3 to 0 eV": 0.46, "0 to 0.3 eV": 0.43, "0 to 1.5 eV": 0.4}, "shares_at_the_fermi_level_percent": {"Ge 4p": 50, "Sr 4d": 28, "Pt 5d": 12, "Ge 4s": 2, "the rest": 9}, "states_at_the_fermi_level_per_eV_per_atom_of_its_element": {"Sr 4d": 0.26, "Pt 5d": 0.23, "Ge 4s": 0.014, "Ge 4p": 0.46}}, "structure": {"cell": {"a": 11.617, "b": 4.389, "c": 11.212, "beta": 115.41}, "sites": [["Sr", "4i", 0.102, 0, 0.398], ["Sr", "4i", 0.2884, 0, 0.8514], ["Pt", "4i", 0.4415, 0, 0.1861], ["Ge", "4i", 0.0391, 0, 0.9133], ["Ge", "4i", 0.3943, 0, 0.3872]], "relaxed_in": "r²SCAN", "starting_structure": "a calculated one from the Alexandria database"}, "ground_state": {"method": "r²SCAN", "program": "our DFT code", "energy_above_hull_meV_per_atom": 52, "magnetic_order": "none"}, "notes_on_the_results": {"notes": ["Within 1.5 eV of the Fermi level the density of states, per eV and atom and averaged over about 0.1 eV, is highest (0.85) at −0.80 eV. It stays above half of that from −1.68 to −0.12 eV, which reaches beyond those 1.5 eV. Within 1.5 eV of the Fermi level it is lowest (0.21) at +0.85 eV."]}, "run_times": {"this_property": ["Our DFT code, r²SCAN single point with density of states, 2 runs (10 atoms, 9×9×9 k-mesh, 17×17×17 k-mesh for the density of states): 1.8 to 2.7 min each on 16 vCPUs (AMD EPYC).", "Of these, the runs added for the analysis of the shells (methods run: r²SCAN) used 28 vCPU-minutes.", "Of these, the runs added for the analysis of the Fermi level (methods run: r²SCAN) used 44 vCPU-minutes.", "A calculation may also rest on runs that weren't added for it."]}}